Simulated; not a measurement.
{"formula": "Ag2S", "space_group": "Ama2", "property": "spin–orbit splittings at the band edges", "method": {"name": "r²SCAN with spin–orbit coupling", "program": "dft", "known_error": "In our tests on 11 semiconductors with no atom heavier than tellurium, r²SCAN's split-off energies were typically 5% under the measured ones (in Carrier and Wei, arXiv:cond-mat/0403409), while its gaps are usually too narrow, and its spin splittings have had only one test against measurement (Sakano et al., arXiv:1205.3005)."}, "notes": ["The bands, and so the gap, were made self-consistent with spin–orbit coupling, with no atom moved.", "Coordinates of k are in the reciprocal axes of the conventional cell.", "The remaining notes are on the crystal's structure and ground state.", "r²SCAN puts Cu's and Ag's filled d levels too high, so such a compound's gap is typically 0.6 to 1.1 eV too narrow, and can close."], "structure": {"cell": {"a": 8.101, "b": 4.136, "c": 8.054}, "sites": [["Ag", "4a", 0, 0, 0], ["Ag", "4b", 0.25, 0.2104, 0.2366], ["S", "4b", 0.25, 0.1986, 0.5398]], "relaxed_in": "r²SCAN", "starting_structure": "a calculated one from the Alexandria database"}, "values": {"r²SCAN_gap_without_the_coupling_eV": 0.92, "r²SCAN_gap_with_the_coupling_eV": 0.9, "valence_top_at": "near k = (0.42, 0, 0)", "conduction_bottom_at": "near k = (0, 0.06, 0)", "valence_spin_splitting_meV": 11, "conduction_spin_splitting_meV": 23}, "measured": ["Measured on Ag2S (P21/c): band gap 1.0 eV (300 K).", "Measured on Ag2S (α): band gap 0.9 eV (bulk, approximate).", "Measured on Ag2S (monoclinic, P21/c): band gap 1.0 eV."], "ground_state": {"method": "r²SCAN", "program": "dft", "energy_above_hull_meV_per_atom": 40, "magnetic_order": "none"}, "notes_on_the_results": {"notes": ["Without the coupling, neither edge is a threefold level that lies clear of the other bands, so no split-off energy is given.", "Spins at the valence edge: the band's two branches lie 11 meV apart. The edge lies 0.065 Å⁻¹ from the zone-boundary point k = (0.5, 0, 0), where time reversal makes them meet, and 8.7 meV higher than the band there. The mean of the two branches is higher at the edge too, and without the coupling the edge already lies 0.06 Å⁻¹ from that point. So it has been moved by something besides the splitting, and no linear coefficient describes it. Close to that point the band's branches part by 2αk, with α of 0.26 eV Å along [1 0 0], 0.13 along [0 0 1], and next to nothing at right angles to both, which doesn't count as the edge's.", "Spins at the conduction edge: the band's two branches lie 23 meV apart. The edge lies 0.089 Å⁻¹ from Γ, where time reversal makes them meet, and 61 meV lower than the band there. That is more than the splitting, so the edge has been moved by something else, and no linear coefficient describes it. Close to Γ the band's branches part by 2αk, with α of 0.14 eV Å along [0 1 0] and next to nothing across it, which doesn't count as the edge's.", "The remaining notes are on the crystal's structure and ground state.", "The crystal lies 40 meV per atom above another structure of this formula, one from the Materials Project in space group Cmcm."]}, "run_times": {"this_property": ["r²SCAN+SOC single point with band energies (6 atoms, 120 k-points, with a search for the band edges over many further k-points): 35 s on 16 vCPUs (Intel Xeon)."]}}